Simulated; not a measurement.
{"formula": "MnF2", "space_group": "Pa-3", "property": "phonon spectrum", "method": {"name": "harmonic phonons by finite displacements in r²SCAN+U", "program": "The DFT code for the forces and phonopy 4.13 for the interpolation, with our own scripts for the force constants and sums", "known_error": "In our tests of r²SCAN on magnetic insulators, mostly with a U, the highest optical frequency at Γ, without any longitudinal shift, was typically 1% from the measured one and at worst 35% (17 crystals), and the entropy, which lacks the spins' part, up to 22% too low (4)."}, "notes": ["The force constants are from frozen waves at 8 distinct wavevectors, on a superlattice that is at least 10 Å across.", "Its magnetic state has less symmetry than its space group, as has any distortion that comes with it, which can split modes, and where it makes two kinds of one named point, the softer is listed.", "The LO–TO splitting is from Born charges and ε∞ found by perturbation theory with PBEsol+U, on the crystal as relaxed in PBEsol+U, with a U of 3.9 eV on Mn, so the longitudinal modes and the highest frequency are less sure than the rest.", "The optical frequencies at Γ are without the shift of the longitudinal modes.", "The sums over the modes are given whether or not the crystal survives to each temperature, and leave out anharmonicity, thermal expansion and the spins' part.", "An instability between the calculated wavevectors could be missed, as could a weak one to a uniform strain.", "The Debye temperature is that of a Debye spectrum with the same mean frequency, and can lie far from the usual one, which rests on the sound waves.", "The dispersion's lines are in the reciprocal axes of the conventional cell, and run from Γ up to the wave that doubles the primitive cell. A point with * is interpolated, which is least sure for the lowest branches, and can make a real mode imaginary. At ζ = 0 the longitudinal modes have their shift for that direction. The moments make some equivalent directions unlike. Each line is only one of those, and its indices don't say which.", "The remaining notes are on the crystal's structure and ground state.", "In our tests on five chlorides and bromides, the gap in r²SCAN with a U was up to 1.5 eV too narrow. We have tested no fluoride, whose gap may be several eV too narrow.", "r²SCAN+U can choose the wrong magnetic order, or give one to a crystal that really has none."], "caution": "The crystal's structure or ground state is in some doubt; see the notes after the results.", "values": {"has_imaginary_modes": false, "highest_frequency_cm-1": 473, "optical_frequencies_at_gamma_cm-1": [42, 43, 44, 119, 152, 152, 157, 172, 173, 173, 188, 188, 188, 219, 241, 243, 274, 275, 277, 289, 289, 293, 299, 299, 300, 367, 367, 367, 369, 370, 412, 412, 414], "highest_longitudinal_frequency_at_gamma_cm-1": 473, "frequencies_at_zone_boundary_cm-1": {"X": [75, 75, 92, 92, 103, 103, 117, 117, 165, 165, 168, 168, 184, 184, 222, 222, 231, 231, 233, 233, 261, 261, 278, 278, 314, 314, 333, 333, 335, 335, 368, 368, 418, 418, 452, 452], "R": [77, 77, 77, 77, 116, 116, 116, 116, 157, 157, 157, 157, 183, 183, 183, 183, 267, 267, 267, 267, 287, 287, 287, 287, 340, 340, 340, 340, 347, 347, 347, 347, 406, 406, 406, 406], "M": [80, 80, 80, 80, 131, 131, 131, 131, 152, 152, 152, 152, 197, 197, 197, 197, 252, 252, 252, 252, 284, 284, 284, 284, 316, 316, 316, 316, 344, 344, 344, 344, 429, 429, 429, 429]}, "dispersion_cm-1": {"(ζ, 0, 0)": {"ζ = 0": [0, 0, 0, 42, 44, 85, 119, 152, 153, 157, 172, 173, 185, 188, 188, 188, 219, 241, 243, 274, 277, 277, 289, 293, 299, 299, 300, 352, 367, 367, 367, 369, 412, 412, 414, 472], "ζ = 1/4*": [46, 48, 69, 76, 82, 94, 120, 131, 145, 156, 173, 175, 178, 186, 193, 215, 227, 248, 252, 254, 263, 275, 277, 277, 291, 314, 316, 347, 353, 354, 367, 369, 415, 417, 428, 467], "ζ = 1/2": [75, 75, 92, 92, 103, 103, 117, 117, 165, 165, 168, 168, 184, 184, 222, 222, 231, 231, 233, 233, 261, 261, 278, 278, 314, 314, 333, 333, 335, 335, 368, 368, 418, 418, 452, 452]}, "(ζ, ζ, 0)": {"ζ = 0": [0, 0, 0, 42, 43, 85, 119, 152, 153, 157, 173, 173, 185, 188, 188, 188, 219, 241, 243, 274, 277, 277, 289, 291, 299, 299, 300, 351, 367, 367, 369, 369, 412, 412, 414, 472], "ζ = 1/4*": [50, 68, 82, 85, 94, 111, 124, 128, 145, 154, 159, 169, 181, 195, 202, 212, 235, 240, 253, 256, 267, 276, 279, 292, 295, 310, 313, 340, 346, 354, 357, 362, 417, 425, 427, 459], "ζ = 1/2": [80, 80, 80, 80, 130, 130, 130, 130, 152, 152, 152, 152, 196, 196, 196, 196, 252, 252, 252, 252, 286, 286, 286, 286, 315, 315, 315, 315, 344, 344, 344, 344, 429, 429, 429, 429]}, "(ζ, ζ, ζ)": {"ζ = 0": [0, 0, 0, 42, 43, 85, 119, 152, 153, 157, 173, 173, 185, 188, 188, 188, 219, 241, 243, 274, 276, 278, 289, 292, 299, 299, 300, 351, 367, 367, 369, 369, 412, 412, 414, 472], "ζ = 1/4*": [63, 64, 86, 95, 95, 118, 127, 144, 144, 145, 161, 162, 180, 199, 200, 202, 226, 249, 250, 274, 274, 276, 287, 288, 305, 306, 317, 338, 346, 347, 355, 356, 420, 423, 423, 449], "ζ = 1/2": [77, 77, 77, 77, 116, 116, 116, 116, 157, 157, 157, 157, 183, 183, 183, 183, 267, 267, 267, 267, 287, 287, 287, 287, 340, 340, 340, 340, 347, 347, 347, 347, 406, 406, 406, 406]}}, "density_of_states": {"bin_width_cm-1": 25, "percent_of_modes": [0, 1, 3, 8, 7, 6, 8, 8, 3, 5, 9, 9, 6, 10, 6, 0, 6, 4, 1]}, "mean_frequency_cm-1": 241, "mean_frequency_by_element_cm-1": {"Mn": 192, "F": 266}, "debye_temperature_of_the_mean_frequency_K": 463, "widest_gap_cm-1": 36, "branch_groups": [{"branches": 32, "range_cm-1": [0, 370], "kinetic_energy_percent": {"F": 64, "Mn": 36}}, {"branches": 4, "range_cm-1": [406, 473], "kinetic_energy_percent": {"F": 88, "Mn": 12}}], "zero_point_energy_meV_per_atom": 44.9, "vibrational_free_energy_meV_per_atom": {"50 K": 45, "100 K": 42, "200 K": 29, "298 K": 7, "600 K": -102, "1000 K": -305}, "vibrational_entropy_J_per_K_mol_atoms": {"50 K": 1.9, "100 K": 7.0, "200 K": 17.6, "298 K": 25.9, "600 K": 42.2, "1000 K": 54.6}, "isochoric_heat_capacity_J_per_K_mol_atoms": {"50 K": 4.2, "100 K": 11.2, "200 K": 19.1, "298 K": 21.9, "600 K": 24.1, "1000 K": 24.6}, "isochoric_specific_heat_at_298_K_J_per_g_K": 0.708, "mean_on_site_force_constant_N_per_m": {"Mn": 150, "F": 92}, "rms_displacement_along_one_axis_at_298_K_Å": {"Mn": 0.095, "F": 0.114}, "rms_displacement_along_one_axis_at_0_K_Å": {"Mn": 0.046, "F": 0.065}}, "measured": ["Measured on MnF2 (P42/mnm): Debye temperature 393 K (from elastic constants).", "Measured on MnF2 (rutile, P42/mnm): Debye temperature 402.7 K (300 K, from elastic constants, Hill average of single-crystal constants, pulse ultrasonic).", "Measured on MnF2 (P42/mnm): heat capacity 16.24 cal/(mol K), or 22.65 J/(K·mol of atoms) (298 K).", "Measured on MnF2 (P42/mnm): heat capacity 66.78 J/(mol K) (298.15 K, low-temperature calorimetry).", "Measured on MnF2 (P42/mnm): heat capacity 67.99 J/(mol K) (298 K).", "Measured on MnF2 (rutile, antiferromagnetic, P42/mnm): highest zone-centre phonon 480.5 cm⁻¹ (5 K, Raman scattering).", "Measured on MnF2 (rutile, P42/mnm): highest zone-centre phonon 476 cm⁻¹ (single crystal, 298 K, B2g, highest Raman-active mode; infrared modes not listed, Raman scattering).", "Measured on MnF2 (tetragonal, P42/mnm): standard entropy 93 J/(mol K), or 31 J/(K·mol of atoms) (298 K).", "Measured on MnF2 (P42/mnm): standard entropy 22 cal/(mol K) (298 K).", "Measured on MnF2 (tetragonal, P42/mnm): standard entropy 93 J/(mol K) (298 K)."], "structure": {"cell": {"a": 5.245}, "sites": [["Mn", "4a", 0, 0, 0], ["F", "8c", 0.3363, 0.3363, 0.3363]], "relaxed_in": "r²SCAN+U (U = 1.7 eV on Mn)", "starting_structure": "a calculated one from the Alexandria database"}, "ground_state": {"method": "r²SCAN+U", "program": "dft", "energy_above_hull_meV_per_atom": 8, "magnetic_order": "antiferromagnetic"}, "notes_on_the_results": {"notes": ["The zone's boundary is listed only where a wave doubles the cell. The softest mode there has 54% of its kinetic energy on Mn and 46% on F, and moves the atoms mostly across the wavevector. F moves furthest.", "The forces are those of its calculated antiferromagnetic order at 0 K.", "The remaining notes are on the crystal's structure and ground state.", "The crystal lies 8 meV per atom above another structure of this formula, a measured one (COD 9007535) in space group P4_2/mnm."]}, "run_times": {"this_property": ["r²SCAN+U single point (12 atoms, 128 k-points, spin-polarised): 41 s on 4 vCPUs (Intel Xeon).", "r²SCAN+U single point, 48 runs (spin-polarised): from 7 s (12 atoms, 128 k-points) to 54 s (24 atoms, 64 k-points) on 16 vCPUs, summing to 19 min.", "PBEsol+U single point, 2 runs (12 atoms, spin-polarised): 12 s (54 k-points) and 36 s (250 k-points) on 4 vCPUs (Intel Xeon).", "PBEsol+U relaxation (12 atoms, 54 k-points, spin-polarised, 4 steps): 27 s on 4 vCPUs (Intel Xeon).", "PBEsol+U single point with band energies (12 atoms, 250 k-points, bands at 139 k-points, spin-polarised): 19 s on 16 vCPUs (Intel Xeon).", "PBEsol+U single point with band energies (12 atoms, 250 k-points, bands at 10 k-points, spin-polarised): 33 s on 4 vCPUs (Intel Xeon).", "PBEsol+U DFPT permittivity and Born charges with their ground state (12 atoms, 54 k-points, further k-points of its own for the field's response, spin-polarised): 43 s on 16 vCPUs (Intel Xeon).", "phonopy, phonon spectrum and thermal properties from given force constants (12 atoms): 3 s on 4 vCPUs (AMD EPYC).", "phonopy, phonon density of states from given force constants (12 atoms): 2 s on 4 vCPUs (AMD EPYC).", "phonopy, phonon dispersion from given force constants (12 atoms): 2 s on 4 vCPUs (AMD EPYC).", "Together these used 5.6 vCPU-hours."]}}